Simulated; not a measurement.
{"formula": "MgAu2F12", "space_group": "C2/c", "property": "Mössbauer parameters", "of": {"nucleus": "197Au"}, "method": {"name": "r²SCAN", "program": "dft", "known_error": "Those of linear gold(I) were 11 to 38% too small, and those of square-planar gold(III) up to 1.9 mm/s off, most of all where the measured one is near zero."}, "notes": ["Spin–orbit coupling is left out, which can move the gradients at and beside Au. In our tests it moved some heavy elements' by next to nothing, and Bi's in Bi₂Se₃ by over half.", "The remaining notes are on the crystal's structure and ground state.", "In our tests on compounds of Rh, Ir, Pd, Pt or Au with oxygen or a halogen, the gap in r²SCAN was typically 30 to 50% narrower than HSE06's, which may itself be too wide."], "values": {"sites": {"Au": {"isomer_shift_mm_per_s": null, "quadrupole_splitting_mm_per_s": -0.33, "Vzz_1e21_V_per_m2": -3.03, "asymmetry": 0.29, "Vzz_axis": "at 51° to its shortest bond (to F)"}}}, "structure": {"cell": {"a": 10.528, "b": 8.468, "c": 9.823, "beta": 117.09}, "sites": [["Mg", "4e", 0, 0.1655, 0.25], ["Au", "8f", 0.2486, 0.0011, 0.6231], ["F", "8f", 0.1252, 0.1582, 0.4771], ["F", "8f", 0.1258, -0.0019, 0.7238], ["F", "8f", 0.1327, 0.3501, 0.7369], ["F", "8f", 0.1314, 0.333, 0.2414], ["F", "8f", 0.1326, 0.158, 0.9922], ["F", "8f", 0.1339, 0.4956, 0.4745]], "relaxed_in": "r²SCAN", "starting_structure": "a guess, made by putting other elements into another crystal's structure, and relaxing or resizing it with learned potentials"}, "ground_state": {"method": "r²SCAN", "program": "dft", "energy_above_hull_meV_per_atom": 0, "magnetic_order": "none"}, "notes_on_the_results": {"notes": ["The parameters are for atoms at rest. Velocities are for the γ ray of 77.3 keV. The splitting has the sign of eQVzz, for the ground level's tabulated quadrupole moment Q of +547 mb (Stone, IAEA, INDC(NDS)-0833, 2021).", "At Au the isomer shift comes out as +0.50 mm/s.", "By Löwdin's projections in the DFT code, Au's d orbitals hold 8.22 electrons, and dxy + dx²−y² − (dxz + dyz)/2 − dz² is −0.04, with z along the axis of Vzz. These counts move charge from anions to cations, so they compare only between sites with like neighbours, and to about 0.03 electron. A positive imbalance makes Vzz more positive, but uneven p orbitals, which aren't counted, often outweigh it.", "The isomer shift is against a source in Pt, from the density at the nucleus by a straight line that is fitted to the measured shifts of 12 sites. It misses those by nearly a fifth of their range, so the shift isn't given as a value."]}, "run_times": {"this_property": ["r²SCAN single point with electric field gradients (30 atoms, 128 k-points): 62 s on 4 vCPUs (Intel Xeon).", "r²SCAN single point (30 atoms, 128 k-points): 24 s on 16 vCPUs (AMD EPYC).", "Together these used 11 vCPU-minutes."]}}